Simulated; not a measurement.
{"material": "amorphous SiO₂/largely crystalline HfO₂ with an oxide layer of 50% Ac and 50% Hg", "family": "dipole layers between amorphous silica and largely crystalline hafnia", "design": {"dopant": "Hg", "codopant": "Ac", "share": 50}, "added_cations_1e14_per_cm2": {"Ac": 3.63, "Hg": 3.63}, "method": "Learned potentials made this structure. NEP89 quenched the two films, and PET-MAD relaxed them, and then, with every mass set to 25 u, melted the middle of the stack at 5000 K, held it at 3200 K for 4.5 ps, cooled it to 1400 K in 9 ps and then to 100 K, and relaxed it. r²SCAN at 500 eV (PAW, Γ point, dipole correction) then relaxed it for up to 12 steps, towards 0.12 eV/Å. Atoms tagged 0 stayed where the potentials put them, and those tagged 2 moved as one body. The undoped stacks' and crystalline oxides' values were calculated beforehand in the DFT code, with the same PAW files. A threshold shift is the vacuum step of a blank, which is the same stack with a layer of HfO₂, less this stack's.", "check_against_measurements": "This method missed its check: for six elements, differences between mean shifts were 0.32 V off, where 0.25 was allowed and predicting no change gives 0.44. That supports a large change's direction, and not its size. The other quantities are unchecked. No measured shift was compared for Ac. No measured shift was compared for Hg.", "limits": "There is no silicon channel, gate metal or fixed charge, and the layer was put at the interface by hand. The potentials have no explicit long-range electrostatics. PET-MAD's energies favour large dipoles more than r²SCAN's do, so it probably exaggerates differences between layers. The slab's free faces can set its gap. The melt's height is fixed by an assumed volume for each oxide, which the added thickness mostly repeats.", "note": "This is one small glass. Its step scatters from glass to glass by 0.6 to 1.2 V, depending on the layer, so only the mean of many is a prediction. A state's shares are as the DFT code divides it among the atoms, and another division would give other shares.", "zero_of_the_shifts": "The blank only adds HfO₂ to HfO₂, which should shift nothing, yet its vacuum step lies 0.26 ± 0.05 V from that of the stack with no layer, for an unknown cause. So the zero of these shifts is unsure by about that much, and those from the blank were mostly more negative than the measured ones.", "r2SCAN": {"vacuum_step_hafnia_less_silica_eV": -0.257, "slab_gap_eV": 1.581, "highest_filled_state_shares": {"Si": 0.0, "O": 0.96, "Hf": 0.04, "Hg": 0.0, "Ac": 0.01}, "lowest_empty_state_shares": {"Si": 0.01, "O": 0.52, "Hf": 0.05, "Hg": 0.4, "Ac": 0.01}, "threshold_shift_V": -1.139, "largest_force_left_eV_per_angstrom": 0.66, "dopants": {"Ac": {"effective_coordination_number": 6.34, "oxygen_bond_angstrom": 2.583, "share_of_its_oxygens_on_Si": 0.21, "share_of_its_oxygens_on_Hf": 0.88}, "Hg": {"effective_coordination_number": 2.95, "oxygen_bond_angstrom": 2.16, "share_of_its_oxygens_on_Si": 0.4, "share_of_its_oxygens_on_Hf": 0.6}}, "Si_O_Si_bridges": 44, "oxygens_on_one_Si": 8, "O_O_bonds": 0}, "structure_from_the_learned_potentials": {"cell_angstrom": [10.5, 10.5, 29.0], "elements": "Si O O Si O O O O O O O O O O Si O O O O Si O Si O Si O O O Si O O Si O Si Si O O O O O Si O O Si Si Si Si Si O O O O O O Si Si O O O Si Si Si Si O O O O O O Si Si O O O O Hf O O Hf Hf O O Hf O O O O O Hf Hf O O Hf Hf O O Hf O O O O O Hf O O O Hf Hf Hf O O Hf O O O Hf O O O O O O O O Hf O Hf Hf Hf Hf O O O O O O O O Hf Hf Hf Hf O O O Hg Hg Ac O O O Ac O Ac O O Ac O O O Hg O Hg", "tags": "100111110011010010000000101011011001100100010100000110010011110011111001221221222221111112221121211121212221121212221122112211212111221212221111111111111111111111", "positions_angstrom": [[5.973, 5.563, 9.635], [6.033, 1.217, 6.089], [3.886, 8.082, 8.405], [8.344, 4.491, 16.752], [1.277, 1.088, 11.685], [0.548, 6.282, 11.609], [10.297, 0.251, 9.647], [7.054, 6.737, 9.932], [4.447, 2.524, 7.816], [1.002, 2.716, 5.052], [3.11, 2.874, 12.526], [7.754, 1.967, 11.053], [8.086, 0.843, 7.775], [1.462, 7.773, 9.517], [3.244, 1.565, 8.346], [6.092, 9.52, 7.621], [1.155, 3.666, 11.108], [9.304, 9.105, 7.824], [6.905, 5.936, 5.818], [1.547, 9.244, 5.656], [5.449, 5.414, 8.068], [9.769, 4.477, 8.285], [0.288, 3.91, 7.185], [2.596, 6.413, 5.779], [5.135, 9.527, 10.179], [10.462, 9.365, 5.377], [7.916, 10.012, 9.997], [6.982, 0.121, 6.792], [8.108, 5.931, 16.034], [6.677, 4.148, 10.124], [2.14, 1.703, 5.667], [9.118, 4.329, 11.36], [4.259, 6.617, 11.972], [4.805, 9.402, 8.592], [7.857, 9.764, 5.723], [8.944, 3.285, 9.028], [2.865, 7.423, 11.71], [8.753, 5.523, 7.595], [1.642, 5.239, 5.181], [2.179, 2.405, 11.308], [5.622, 3.816, 5.917], [9.032, 7.354, 5.76], [8.516, 5.862, 6.031], [7.881, 0.37, 11.382], [4.952, 2.414, 6.265], [0.187, 10.498, 11.247], [9.152, 8.893, 6.189], [4.192, 6.049, 5.76], [2.104, 0.169, 5.115], [2.278, 7.878, 5.074], [9.487, 4.816, 5.17], [2.861, 2.024, 9.858], [0.678, 8.985, 11.608], [5.515, 5.344, 6.432], [2.284, 7.912, 8.156], [5.343, 7.846, 12.234], [2.138, 6.531, 7.334], [2.01, 1.713, 7.303], [8.948, 10.347, 8.789], [1.396, 7.619, 11.118], [0.132, 4.862, 10.914], [8.08, 3.415, 10.406], [3.814, 0.082, 8.183], [1.738, 9.137, 7.26], [0.102, 5.293, 9.371], [9.315, 0.171, 12.135], [4.677, 5.805, 10.613], [4.082, 10.166, 12.601], [5.267, 9.444, 11.806], [0.465, 4.179, 5.595], [3.65, 2.209, 5.318], [6.954, 4.382, 17.67], [7.232, 10.06, 23.881], [1.985, 3.049, 23.899], [7.488, 8.172, 19.79], [1.985, 10.054, 23.886], [4.428, 6.546, 23.948], [4.405, 8.399, 19.532], [5.857, 3.049, 22.407], [9.672, 3.053, 23.945], [7.232, 3.057, 23.875], [0.612, 10.055, 22.415], [9.674, 6.556, 23.938], [9.717, 4.518, 17.634], [1.653, 5.073, 18.529], [8.492, 3.426, 19.879], [3.331, 10.019, 19.153], [1.535, 1.465, 19.686], [6.75, 4.75, 19.729], [1.984, 6.556, 23.897], [4.428, 3.044, 23.942], [0.614, 3.056, 22.424], [3.037, 4.852, 19.941], [9.001, 8.209, 18.263], [9.997, 4.804, 22.129], [6.589, 9.933, 16.87], [2.021, 8.302, 21.935], [0.863, 10.133, 20.343], [5.898, 9.6, 20.337], [0.794, 6.782, 15.844], [7.269, 8.304, 21.93], [2.139, 6.51, 17.173], [9.995, 8.305, 22.123], [0.351, 6.617, 20.302], [2.024, 4.807, 21.942], [8.527, 8.304, 23.512], [3.276, 1.297, 23.52], [8.234, 1.315, 19.819], [4.714, 4.793, 18.82], [7.27, 4.812, 21.926], [9.999, 4.806, 19.567], [4.428, 10.047, 23.945], [8.347, 6.103, 19.7], [9.674, 10.054, 23.938], [8.524, 1.304, 23.509], [7.268, 1.305, 21.923], [1.127, 3.91, 14.539], [5.976, 6.698, 20.311], [9.996, 1.308, 22.125], [4.741, 1.298, 22.124], [6.953, 0.986, 18.35], [3.712, 7.909, 17.321], [4.746, 4.8, 22.132], [3.276, 8.296, 23.521], [3.16, 2.755, 19.785], [2.67, 9.876, 17.188], [8.524, 4.804, 23.512], [3.069, 4.173, 14.292], [5.858, 10.05, 22.412], [0.656, 3.217, 20.346], [10.007, 1.382, 18.794], [8.946, 6.906, 13.53], [2.021, 1.309, 21.935], [4.744, 8.298, 22.13], [3.388, 5.426, 15.947], [7.234, 6.556, 23.891], [2.102, 1.316, 17.746], [0.615, 6.555, 22.42], [5.863, 6.55, 22.418], [3.28, 4.798, 23.525], [0.036, 8.487, 19.537], [8.701, 9.805, 20.186], [6.166, 8.335, 18.195], [6.726, 8.419, 15.607], [7.942, 6.833, 11.78], [6.718, 3.257, 13.868], [10.251, 1.597, 16.396], [4.105, 5.642, 13.238], [1.322, 8.37, 18.052], [8.506, 3.23, 15.766], [5.683, 6.477, 16.381], [3.286, 6.831, 19.969], [9.378, 8.206, 15.731], [8.424, 10.48, 16.179], [6.67, 10.223, 12.221], [4.756, 2.33, 18.114], [5.987, 2.977, 20.323], [4.016, 2.723, 15.298], [1.112, 10.102, 15.939], [4.221, 1.117, 14.014], [4.673, 0.082, 16.628], [10.185, 5.318, 14.125]]}, "structure_after_r2SCAN": {"cell_angstrom": [10.5, 10.5, 29.0], "elements": "Si O O Si O O O O O O O O O O Si O O O O Si O Si O Si O O O Si O O Si O Si Si O O O O O Si O O Si Si Si Si Si O O O O O O Si Si O O O Si Si Si Si O O O O O O Si Si O O O O Hf O O Hf Hf O O Hf O O O O O Hf Hf O O Hf Hf O O Hf O O O O O Hf O O O Hf Hf Hf O O Hf O O O Hf O O O O O O O O Hf O Hf Hf Hf Hf O O O O O O O O Hf Hf Hf Hf O O O Hg Hg Ac O O O Ac O Ac O O Ac O O O Hg O Hg", "tags": "100111110011010010000000101011011001100100010100000110010011110011111001221221222221111112221121211121212221121212221122112211212111221212221111111111111111111111", "positions_angstrom": [[5.991, 5.663, 9.584], [6.033, 1.217, 6.089], [3.886, 8.082, 8.405], [7.82, 5.226, 16.04], [1.248, 1.133, 11.689], [0.736, 6.252, 11.592], [10.301, 0.275, 9.634], [6.985, 6.917, 9.668], [4.447, 2.524, 7.816], [1.002, 2.716, 5.052], [3.028, 2.967, 12.457], [7.736, 2.089, 11.118], [8.086, 0.843, 7.775], [1.427, 7.79, 9.493], [3.244, 1.565, 8.346], [6.092, 9.52, 7.621], [1.101, 3.635, 10.916], [9.304, 9.105, 7.824], [6.905, 5.936, 5.818], [1.547, 9.244, 5.656], [5.449, 5.414, 8.068], [9.769, 4.477, 8.285], [0.288, 3.91, 7.185], [2.596, 6.413, 5.779], [5.202, 9.532, 10.144], [10.462, 9.365, 5.377], [7.913, 10.099, 9.997], [6.982, 0.121, 6.792], [7.632, 6.678, 15.386], [6.745, 4.323, 10.17], [2.14, 1.703, 5.667], [9.161, 4.42, 11.387], [4.287, 6.753, 11.878], [4.805, 9.402, 8.592], [7.857, 9.764, 5.723], [8.949, 3.309, 9.069], [2.919, 7.582, 11.628], [8.753, 5.523, 7.595], [1.642, 5.239, 5.181], [2.131, 2.434, 11.242], [5.622, 3.816, 5.917], [9.032, 7.354, 5.76], [8.516, 5.862, 6.031], [7.856, 0.483, 11.362], [4.952, 2.414, 6.265], [0.176, 10.53, 11.233], [9.152, 8.893, 6.189], [4.192, 6.049, 5.76], [2.104, 0.169, 5.115], [2.278, 7.878, 5.074], [9.487, 4.816, 5.17], [2.872, 1.994, 9.859], [0.686, 9.027, 11.578], [5.515, 5.344, 6.432], [2.284, 7.912, 8.156], [5.37, 7.946, 12.232], [2.138, 6.531, 7.334], [2.01, 1.713, 7.303], [8.956, 10.363, 8.778], [1.424, 7.673, 11.09], [0.162, 4.903, 10.883], [8.107, 3.523, 10.454], [3.814, 0.082, 8.183], [1.738, 9.137, 7.26], [0.056, 5.366, 9.356], [9.291, 0.222, 12.11], [4.71, 5.909, 10.57], [3.97, 10.224, 12.389], [5.257, 9.534, 11.766], [0.465, 4.179, 5.595], [3.65, 2.209, 5.318], [6.423, 4.981, 16.879], [6.618, 10.613, 23.161], [1.37, 3.602, 23.178], [6.856, 8.75, 19.096], [1.371, 10.606, 23.166], [3.814, 7.099, 23.227], [3.814, 8.948, 18.798], [5.243, 3.602, 21.687], [9.058, 3.606, 23.224], [6.618, 3.609, 23.154], [-0.002, 10.607, 21.694], [9.06, 7.109, 23.218], [9.184, 4.984, 16.87], [1.059, 5.485, 17.939], [7.925, 4.023, 19.125], [2.797, 10.62, 18.467], [0.899, 2.012, 19.019], [6.172, 5.305, 19.001], [1.37, 7.109, 23.177], [3.814, 3.596, 23.222], [-0.0, 3.608, 21.703], [2.507, 5.33, 19.312], [8.284, 9.04, 17.464], [9.383, 5.356, 21.409], [6.127, 10.468, 16.291], [1.406, 8.854, 21.215], [0.267, 10.67, 19.632], [5.293, 10.159, 19.598], [0.236, 7.347, 15.463], [6.655, 8.856, 21.21], [1.626, 7.098, 16.81], [9.381, 8.858, 21.403], [-0.282, 7.224, 19.537], [1.41, 5.359, 21.222], [7.913, 8.857, 22.792], [2.662, 1.849, 22.8], [7.726, 1.907, 19.192], [4.177, 5.215, 18.214], [6.656, 5.364, 21.205], [9.451, 5.363, 18.852], [3.813, 10.599, 23.225], [7.744, 6.7, 18.841], [9.059, 10.607, 23.217], [7.909, 1.857, 22.788], [6.653, 1.857, 21.203], [0.955, 4.085, 14.201], [5.337, 7.26, 19.592], [9.382, 1.86, 21.404], [4.127, 1.85, 21.403], [6.478, 1.518, 17.712], [3.108, 8.548, 16.591], [4.132, 5.353, 21.412], [2.662, 8.849, 22.8], [2.51, 3.302, 19.238], [2.03, 10.407, 16.534], [7.91, 5.356, 22.792], [2.893, 4.473, 14.12], [5.244, 10.602, 21.692], [-0.002, 3.74, 19.653], [9.464, 1.915, 18.08], [9.074, 7.409, 13.014], [1.406, 1.861, 21.215], [4.13, 8.85, 21.409], [2.797, 5.913, 15.558], [6.62, 7.108, 23.171], [1.554, 1.896, 17.071], [0.001, 7.107, 21.7], [5.249, 7.103, 21.697], [2.665, 5.35, 22.805], [-0.67, 9.113, 18.842], [8.114, 10.369, 19.556], [5.531, 8.836, 17.498], [6.293, 9.093, 14.929], [8.0, 7.159, 11.385], [6.382, 2.696, 14.932], [9.922, 2.377, 15.714], [4.106, 5.809, 13.164], [0.674, 9.066, 17.376], [8.001, 4.064, 14.836], [5.16, 7.128, 15.582], [2.597, 7.357, 18.95], [8.993, 8.916, 15.023], [7.698, 11.447, 15.272], [6.621, 10.363, 12.183], [4.169, 2.647, 17.744], [5.496, 3.493, 19.639], [4.206, 3.223, 15.027], [0.582, 10.734, 15.184], [3.875, 1.199, 13.809], [4.19, 0.556, 16.016], [10.062, 5.723, 13.956]]}, "run_times": ["melt and quench of 2 cells with the learned potential PET-MAD, 64 runs (162 atoms): 2,187 to 12,971 s each on 4 vCPUs (AMD EPYC, Intel Xeon).", "r²SCAN relaxation, 117 runs (162 atoms): 395 to 4,771 s each on 16 vCPUs (AMD EPYC, Intel Xeon).", "HSE06 single point (162 atoms): 1,364 s on 16 vCPUs (AMD EPYC)."]}